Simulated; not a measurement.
{"formula": "Li6CoFe(CO3)2(PO4)2", "space_group": "Pm", "property": "electric field gradients and quadrupole couplings", "method": {"name": "r²SCAN+U (U = 2.3 eV on Co and 2.5 eV on Fe)", "program": "dft", "known_error": "In our tests on 74 crystals, none a known magnet or with a U, 83 quadrupole couplings lay typically 10% from the measured ones, but small ones can be far off, and in four salts with nearly degenerate d orbitals Fe's Mössbauer splittings were mostly 1.6 to 3 times too large."}, "notes": ["The gradients are for atoms at rest. Vzz is the tensor's principal value of largest size. A coupling is the size of eQVzz/h, for the isotope's tabulated quadrupole moment Q (Stone, IAEA, INDC(NDS)-0833, 2021). A site's number counts its element's sites in the structure's order.", "The gradients are those of the magnetic state, whose order, uneven filling of the orbitals or slight distortion can give a site a gradient or an asymmetry that the structure's symmetry forbids. Where it makes a site's atoms differ, the largest is given. An NQR line leaves out the hyperfine field of that order, which would split it.", "The remaining notes are on the crystal's structure and ground state.", "In our tests on oxides, the gap in r²SCAN with a U missed measured ones by 0.5 eV on average, and was about as often too wide as too narrow.", "r²SCAN+U can choose the wrong magnetic order, or give one to a crystal that really has none."], "caution": "Some of these results are doubtful; see the notes after them.", "structure": {"cell": {"a": 4.942, "b": 6.345, "c": 8.45, "beta": 96.78}, "sites": [["Li", "1a", 0, 0, 0], ["Li", "1b", 0.3967, 0.5, 0.2072], ["Li", "2c", 0.4693, 0.2377, 0.8309], ["Li", "2c", 0.9312, 0.2672, 0.3762], ["Co", "1a", 0.4147, 0, 0.4336], ["Fe", "1b", 0.9855, 0.5, 0.7718], ["C", "1a", 0.5307, 0, 0.1437], ["C", "1b", 0.8637, 0.5, 0.0663], ["P", "1a", 0.9333, 0, 0.6932], ["P", "1b", 0.4657, 0.5, 0.5112], ["O", "1a", 0.0384, 0, 0.5313], ["O", "1a", 0.2809, 0, 0.1689], ["O", "1a", 0.6026, 0, 0.0025], ["O", "1a", 0.618, 0, 0.6705], ["O", "1a", 0.7124, 0, 0.268], ["O", "1b", 0.1133, 0.5, 0.0407], ["O", "1b", 0.3678, 0.5, 0.6753], ["O", "1b", 0.6794, 0.5, 0.9434], ["O", "1b", 0.7814, 0.5, 0.5311], ["O", "1b", 0.7941, 0.5, 0.208], ["O", "2c", 0.0403, 0.1881, 0.7996], ["O", "2c", 0.356, 0.3117, 0.4062]], "relaxed_in": "r²SCAN+U (U = 2.3 eV on Co and 2.5 eV on Fe)", "starting_structure": "a calculated one from the Alexandria database"}, "values": {"sites": {"Li1": {"Vzz_1e21_V_per_m2": -0.22, "asymmetry": 0.51, "isotope": "7Li", "quadrupole_coupling_size_MHz": 0.211, "highest_NQR_line_MHz": 0.11}, "Li2": {"Vzz_1e21_V_per_m2": -0.22, "asymmetry": 0.44, "isotope": "7Li", "quadrupole_coupling_size_MHz": 0.215, "highest_NQR_line_MHz": 0.111}, "Li3": {"Vzz_1e21_V_per_m2": 0.116, "asymmetry": 0.58, "isotope": "7Li", "quadrupole_coupling_size_MHz": 0.112, "highest_NQR_line_MHz": 0.059}, "Li4": {"Vzz_1e21_V_per_m2": 0.101, "asymmetry": 0.71, "isotope": "7Li", "quadrupole_coupling_size_MHz": 0.097, "highest_NQR_line_MHz": 0.053}, "Co": {"Vzz_1e21_V_per_m2": -9.03, "asymmetry": 0.7, "Vzz_axis": "at 86° to its shortest bond (to O)", "isotope": "59Co", "quadrupole_coupling_size_MHz": 91.7, "highest_NQR_line_MHz": 18.6}, "Fe": {"Vzz_1e21_V_per_m2": 13.7, "asymmetry": 0.39}, "C1": {"Vzz_1e21_V_per_m2": 3.08, "asymmetry": 0.09}, "C2": {"Vzz_1e21_V_per_m2": 3.17, "asymmetry": 0.08}, "P1": {"Vzz_1e21_V_per_m2": 1.41, "asymmetry": 0.81}, "P2": {"Vzz_1e21_V_per_m2": 1.28, "asymmetry": 0.84}, "O1": {"Vzz_1e21_V_per_m2": 8.84, "asymmetry": 0.12, "isotope": "17O", "quadrupole_coupling_size_MHz": 5.47, "highest_NQR_line_MHz": 1.64}, "O2": {"Vzz_1e21_V_per_m2": 11.1, "asymmetry": 0.8, "isotope": "17O", "quadrupole_coupling_size_MHz": 6.86, "highest_NQR_line_MHz": 1.87}, "O3": {"Vzz_1e21_V_per_m2": 12.1, "asymmetry": 0.89, "isotope": "17O", "quadrupole_coupling_size_MHz": 7.48, "highest_NQR_line_MHz": 2.02}, "O4": {"Vzz_1e21_V_per_m2": 8.14, "asymmetry": 0.16, "isotope": "17O", "quadrupole_coupling_size_MHz": 5.04, "highest_NQR_line_MHz": 1.5}, "O5": {"Vzz_1e21_V_per_m2": 11.4, "asymmetry": 0.65, "isotope": "17O", "quadrupole_coupling_size_MHz": 7.05, "highest_NQR_line_MHz": 1.98}, "O6": {"Vzz_1e21_V_per_m2": 11.2, "asymmetry": 0.87, "isotope": "17O", "quadrupole_coupling_size_MHz": 6.93, "highest_NQR_line_MHz": 1.87}, "O7": {"Vzz_1e21_V_per_m2": 8.61, "asymmetry": 0.18, "isotope": "17O", "quadrupole_coupling_size_MHz": 5.33, "highest_NQR_line_MHz": 1.59}, "O8": {"Vzz_1e21_V_per_m2": 11.5, "asymmetry": 0.75, "isotope": "17O", "quadrupole_coupling_size_MHz": 7.14, "highest_NQR_line_MHz": 1.97}, "O9": {"Vzz_1e21_V_per_m2": 8.15, "asymmetry": 0.01, "isotope": "17O", "quadrupole_coupling_size_MHz": 5.05, "highest_NQR_line_MHz": 1.51}, "O10": {"Vzz_1e21_V_per_m2": 11.9, "asymmetry": 0.93, "isotope": "17O", "quadrupole_coupling_size_MHz": 7.38, "highest_NQR_line_MHz": 1.98}, "O11": {"Vzz_1e21_V_per_m2": 8.29, "asymmetry": 0.16, "isotope": "17O", "quadrupole_coupling_size_MHz": 5.13, "highest_NQR_line_MHz": 1.53}, "O12": {"Vzz_1e21_V_per_m2": 8.41, "asymmetry": 0.23, "isotope": "17O", "quadrupole_coupling_size_MHz": 5.2, "highest_NQR_line_MHz": 1.55}}}, "ground_state": {"method": "r²SCAN+U", "program": "dft", "energy_above_hull_meV_per_atom": 52, "magnetic_order": "antiferromagnetic"}, "notes_on_the_results": {"notes": ["By Löwdin's projections, Co's d orbitals hold 7.22 electrons, and dxy + dx²−y² − (dxz + dyz)/2 − dz² is −0.35, with z along the axis of Vzz. These counts move charge from anions to cations, so they compare only between sites with like neighbours, and to about 0.03 electron. A positive imbalance makes Vzz more positive, but uneven p orbitals, which aren't counted, often outweigh it.", "Where the asymmetry is near 1, Vzz's sign and axis say little.", "The remaining notes are on the crystal's structure and ground state.", "The electrons with a U may settle in several states, and this is the lowest that a search found in this cell."]}, "run_times": {"this_property": ["r²SCAN+U single point with electric field gradients (52 atoms, 72 k-points, spin-polarised): 2.6 min on 16 vCPUs (Intel Xeon).", "r²SCAN+U single point (52 atoms, 72 k-points, spin-polarised): 5.3 min on 16 vCPUs (Intel Xeon).", "Together these used 2.1 vCPU-hours."]}}